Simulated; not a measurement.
{"formula": "NiTaO4", "space_group": "P2/c", "property": "relaxed structure and formation energy", "method": {"name": "r²SCAN+U (U = 2.4 eV on Ni)", "program": "dft", "known_error": "On oxides and halides with a U in our tests, it missed measured formation enthalpies by 0.03 eV per atom and volumes by 1% on average. Its competing phases and elements may have used any of our builds. Put on one zero, their energies agreed within 0.13 meV per atom in nine of ten, but about one magnetic run in fifty ended in another state."}, "notes": ["A learned potential took the relaxation's first steps, and DFT finished it. No distortion of lower symmetry was looked for, except any that an order of spins or orbitals brings, so the crystal may be unstable against one.", "The values with spin–orbit coupling rest on a further run, with no atom moved and the spins started along c. All the others leave it out.", "The hull is built from a list of measured and predicted phases of these elements, in the same method. Most of those were relaxed by a learned potential and then loosely by DFT, which in a few left the potential's cell as it was.", "The energies of the metals with a U, and of O₂, F₂ and Cl₂, each have a shift that is fitted to measured formation enthalpies.", "A label such as O1 counts that element's sites, in the structure's order.", "The formation energy is relative to Ni's fitted energy, bcc Ta and O₂'s fitted energy.", "In our tests on oxides, the gap in r²SCAN with a U missed measured ones by 0.5 eV on average, and was about as often too wide as too narrow.", "r²SCAN+U can choose the wrong magnetic order, or give one to a crystal that really has none."], "caution": "Some of these results are doubtful; see the notes after them.", "structure": {"cell": {"a": 4.524, "b": 5.446, "c": 5.067, "beta": 93.75}, "sites": [["Ni", "2e", 0, 0.1481, 0.25], ["Ta", "2f", 0.5, 0.6829, 0.25], ["O", "4g", 0.231, 0.1034, 0.909], ["O", "4g", 0.2692, 0.3862, 0.4137]], "relaxed_in": "r²SCAN+U (U = 2.4 eV on Ni)", "before_relaxation": {"source": "a calculated one from the Open Quantum Materials Database", "space_group": "P2/c", "cell": {"a": 4.556, "b": 5.589, "c": 5.017, "beta": 91.46}, "sites": [["Ni", "2e", 0, 0.1504, 0.25], ["Ta", "2f", 0.5, 0.6802, 0.25], ["O", "4g", 0.231, 0.111, 0.9201], ["O", "4g", 0.2716, 0.3887, 0.4178]]}}, "values": {"formation_energy_eV_per_atom": -2.204, "energy_above_hull_meV_per_atom": 100, "band_gap_eV": 0.21, "gap_is_direct": false, "least_direct_gap_eV": 0.54, "density_g_per_cm3": 8.1, "volume_Å3_per_atom": 10.38, "magnetic_order": "ferromagnetic", "kind_of_order_is_decided_in_this_method": true, "net_moment_μB_per_formula_unit": 1.0, "formation_energy_with_spin_orbit_eV_per_atom": -2.203, "band_gap_with_spin_orbit_eV": 0.22, "dimensions_of_bonding": 3, "is_polar": false, "nearest_neighbours_Å": {"Ni–O": 1.87, "Ta–O": 1.9}, "neighbours": {"Ni": "6 O (2 at 1.87, 2 at 1.93 and 2 at 2.09 Å) [NiO₆ octahedron, uneven bonds, angles 82 to 96°]", "Ta": "6 O (2 at 1.90, 2 at 1.98 and 2 at 2.12 Å) [TaO₆ octahedron, uneven bonds, angles 76 to 104°]", "O1": "2 Ni at 1.87 and 2.09 Å and 1 Ta at 1.90 Å", "O2": "1 Ni at 1.93 Å and 2 Ta at 1.98 and 2.12 Å"}, "shortest_distances_of_other_pairs_Å": {"Ni–Ni": 3.0, "Ta–Ta": 3.22, "Ni–Ta": 3.4}, "lowest_mixture_of_other_formulas": [{"formula": "NiTa2O6", "space_group": "P4_2/mnm", "share_of_atoms": 0.75, "formation_energy_eV_per_atom": -2.794, "structure_is_from": "the Materials Project"}, {"formula": "Ni7O8", "space_group": "Fm-3m", "share_of_atoms": 0.179, "formation_energy_eV_per_atom": -1.166, "structure_is_from": "our own calculations"}, {"formula": "O2", "share_of_atoms": 0.071}], "energy_above_that_mixture_meV_per_atom": 100}, "notes_on_the_results": {"notes": ["Through its 6 O, Ni shares edges with 2 Ni, and corners with 8 Ta. Through its 6 O, Ta shares edges with 2 Ta, and corners with 8 Ni.", "Another structure of this formula, one built by analogy with a form of FeTaO₄, in space group I4_1md, lies 10 meV per atom below the crystal. That structure has a formation energy of −2.214 eV per atom and 10.7 Å³ per atom, and is listed with 12 atoms in its primitive cell. On its own mesh of k-points, that structure's gap is 0.8 eV in r²SCAN+U (a full calculation may find another magnetic order, and a gap that differs by about 1 eV).", "Occupations of the d shells' natural orbitals, out of 1 for each spin, with U = 2.4 eV on Ni: Ni, majority 1.00 × 2, 0.99, 0.98, 0.63 and minority 1.00 × 3, 0.32, 0.20.", "The electrons with a U may settle in several states, and this is the lowest that a search found in this cell.", "The band gap is indirect, from the zone-boundary point k = (0.5, 0, 0) to Γ. Both edges of the gap belong to the majority spin. The least direct gap within one spin lies at a point near k = (0.25, 0.08, −0.31). Here k is in the reciprocal axes of the conventional cell."]}, "run_times": {"relaxation_and_ground_state": ["The learned potential PET-OMat, first guess at the structure, which DFT may not use (12 atoms): 12 s on 4 vCPUs (AMD EPYC).", "r²SCAN+U single point, 18 runs (12 atoms): from 11 s (48 k-points, spin-polarised, light settings) to 30 s (72 k-points, spin-polarised) on 4 vCPUs (AMD EPYC), summing to 5.8 min.", "r²SCAN+U single point, 15 runs (spin-polarised): from 12 s (24 atoms, 80 k-points, light settings) to 28 s (48 atoms, 42 k-points, light settings) on 16 vCPUs (AMD EPYC), summing to 4.3 min.", "r²SCAN+U search for the lowest filling of the orbitals, 3 runs (12 atoms, spin-polarised, light settings): from 11 s (24 k-points) to 40 s (3×3×3 k-mesh) on 4 vCPUs (AMD EPYC), summing to 76 s.", "r²SCAN+U relaxation, 3 runs (spin-polarised): from 29 s (24 atoms, 168 k-points, 4 steps) to 34 s (12 atoms, 300 k-points, 10 steps) on 16 vCPUs (AMD EPYC), summing to 96 s.", "r²SCAN+U single point with band energies, 5 runs (12 atoms, 336 k-points, spin-polarised): from 11 s (bands at 15 k-points) to 20 s (bands at 281 k-points) on 16 vCPUs (AMD EPYC), summing to 72 s.", "r²SCAN+U single point with band energies (12 atoms, 96 k-points, bands at 21 k-points, spin-polarised): 20 s on 4 vCPUs (AMD EPYC).", "r²SCAN+U+SOC single point with band energies (12 atoms, 96 k-points, bands at 21 k-points): 52 s on 16 vCPUs (AMD EPYC).", "Together these used 2.6 vCPU-hours."]}}